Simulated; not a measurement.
{"formula": "SrSe3", "space_group": "P2_1", "property": "electric field gradients and quadrupole couplings", "method": {"name": "r²SCAN+rVV10", "program": "dft", "known_error": "In our tests on 74 crystals, 83 quadrupole couplings of various elements lay typically 10% from the measured ones, and within 25% four times in five, though small ones can be far off."}, "notes": ["The gradients are for atoms at rest. Vzz is the tensor's principal value of largest size. A coupling is the size of eQVzz/h, for the isotope's tabulated quadrupole moment Q (Stone, IAEA, INDC(NDS)-0833, 2021). A site's number counts its element's sites in the structure's order.", "The remaining notes are on the crystal's structure and ground state.", "The gap in r²SCAN+rVV10 is typically 20 to 30% too narrow, by our tests."], "values": {"sites": {"Sr": {"Vzz_1e21_V_per_m2": 4.16, "asymmetry": 0.38, "Vzz_axis": "at 83° to its shortest bond (to Se)", "isotope": "87Sr", "quadrupole_coupling_size_MHz": 30.6, "highest_NQR_line_MHz": 5.05}, "Se1": {"Vzz_1e21_V_per_m2": 19.2, "asymmetry": 0.54}, "Se2": {"Vzz_1e21_V_per_m2": -45.1, "asymmetry": 0.62}, "Se3": {"Vzz_1e21_V_per_m2": -65.5, "asymmetry": 0.17}}}, "structure": {"cell": {"a": 5.739, "b": 5.745, "c": 7.279, "beta": 108.02}, "sites": [["Sr", "2a", 0.1733, 0, 0.35], ["Se", "2a", 0.2617, 0.4942, 0.4906], ["Se", "2a", 0.2699, 0.3081, 0.0061], ["Se", "2a", 0.4873, 0.1462, 0.7989]], "relaxed_in": "r²SCAN+rVV10", "starting_structure": "a calculated one from the Alexandria database"}, "ground_state": {"method": "r²SCAN+rVV10", "program": "dft", "energy_above_hull_meV_per_atom": 91, "magnetic_order": "none"}, "notes_on_the_results": {"notes": ["The remaining notes are on the crystal's structure and ground state.", "Another structure of this formula, one built by analogy with a form of BaSe₃, in space group P-42_1m, lies 59 meV per atom below the crystal."]}, "run_times": {"this_property": ["r²SCAN+rVV10 single point with electric field gradients (8 atoms, 160 k-points): 47 s on 4 vCPUs (Intel Xeon)."]}}